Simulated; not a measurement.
{"formula": "Mg2AgZn3", "space_group": "R-3m", "property": "orbital make-up of the electronic states", "method": {"name": "r²SCAN, with Löwdin's projections of the states", "program": "our DFT code", "known_error": "In our tests on 61 crystals, our DFT code and VASP agreed within 0.05 eV on a centre and 1 point on a share nine times in ten, but another choice of orbitals often changes a share by 10 to 60% of itself, and typically moves a centre by 0.1 eV, or by 0.3 for an early metal's d and 0.7 for a metal's p."}, "notes": ["Our DFT code projects the states on free atoms' orbitals, made orthogonal by Löwdin's method, and our own script averages over energy, so counts and shares are approximate.", "A shell's centre is the mean energy of the middle 80% of its filled states, over all its element's atoms, and its marks are the means around their 10% and 90% points. Its count includes its share of the bonds, so a formally empty shell has one too.", "In our tests against measurement (in arXiv:1505.05245 and arXiv:2007.11150), r²SCAN put the d states of Zn and Cd 1.6 to 3.2 eV too high.", "Energies are from the Fermi level, and states are counted down to −12 eV, or −17 for Zn 3d. A shell may have gaps between its marks, so its centre is a mean and needn't be a level. Weight in a distant band can pull a mark far out, and the centre too.", "Densities of states are of both spins, and are converged to about 5%, except beside narrow peaks and in dips. Those at the Fermi level are averaged over about 0.1 eV, so beside a steep edge they take in its tail."], "caution": "Some of these results are doubtful; see the notes after them.", "structure": {"cell": {"a": 5.155, "c": 13.032}, "sites": [["Mg", "6c", 0, 0, 0.3757], ["Ag", "3a", 0, 0, 0], ["Zn", "9d", 0.5, 0, 0.5]], "relaxed_in": "r²SCAN", "starting_structure": "a calculated one from the Alexandria database"}, "values": {"filled_shells": {"Ag 4d": {"electrons_per_atom": 9.8, "centre_eV": -5.79, "lower_mark_eV": -7.0, "upper_mark_eV": -5.1}, "Zn 3d": {"electrons_per_atom": 10.0, "centre_eV": -7.9, "lower_mark_eV": -8.4, "upper_mark_eV": -7.3}}, "states_at_the_fermi_level_per_eV_per_atom": 0.23, "mean_states_per_eV_per_atom_in_ranges_from_the_fermi_level": {"−1.5 to 0 eV": 0.28, "−0.3 to 0 eV": 0.25, "0 to 0.3 eV": 0.23, "0 to 1.5 eV": 0.25}, "shares_at_the_fermi_level_percent": {"Ag 4d": 2, "Zn 3d": 1, "the rest": 97}, "states_at_the_fermi_level_per_eV_per_atom_of_its_element": {"Ag 4d": 0.029, "Zn 3d": 0.005}}, "ground_state": {"method": "r²SCAN", "program": "our DFT code", "energy_above_hull_meV_per_atom": 0, "magnetic_order": "none"}, "notes_on_the_results": {"notes": ["Within 1.5 eV of the Fermi level the density of states, per eV and atom and averaged over about 0.1 eV, is highest (0.37) at −1.05 eV. Within 1.5 eV of the Fermi level it is lowest (0.17) at −0.50 eV.", "The rest of the states lies in shells that aren't named, such as most elements' outer s, or in no orbital, as between the atoms. At the Fermi level it is so large that the named shells are a poor description. Most metals' empty p shells aren't projected on, so their neighbours' counts and shares take in part of that weight."]}, "run_times": {"this_property": ["Our DFT code, r²SCAN single point with density of states (6 atoms, 9×9×9 k-mesh, 16×16×16 k-mesh for the density of states): 10 s on 16 vCPUs (AMD EPYC)."]}}